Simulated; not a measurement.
{"formula": "Zr3Rh2PdZn2Al", "space_group": "Amm2", "property": "Bader charges", "method": {"name": "r²SCAN, with Bader's analysis of the density", "program": "our DFT code", "known_error": "In our tests on over 100 crystals, our DFT code's and VASP's mean charges of an element differed by 0.01 e in the median, and by about 0.3 e at most, in perchlorates, where our DFT code's match a calculation with all the electrons."}, "notes": ["A Bader charge is not an oxidation state: in a salt it's usually smaller, and in an alloy it also counts how the atoms share the space.", "Our own script averages the atoms' charges, and gives any maximum of the density on a bond between two like atoms of a non-metal or metalloid to those atoms.", "Electrons between the atoms, as in an electride, count as an atom's unless the density has a maximum there."], "values": {"mean_charges_e": {"Zr": 1.6, "Rh": -1.98, "Pd": -1.73, "Zn": -0.19, "Al": 1.28}, "mean_basin_volumes_Å3": {"Zr": 14.1, "Rh": 23.6, "Pd": 22.9, "Zn": 15.4, "Al": 9.9}}, "structure": {"cell": {"a": 3.422, "b": 12.547, "c": 7.135}, "sites": [["Zr", "2a", 0, 0, 0], ["Zr", "4d", 0, 0.206, 0.3955], ["Rh", "4e", 0.5, 0.1635, 0.1018], ["Pd", "2a", 0, 0, 0.5949], ["Zn", "4e", 0.5, 0.1344, 0.7283], ["Al", "2b", 0.5, 0, 0.3393]], "relaxed_in": "r²SCAN", "starting_structure": "a calculated one from the Open Quantum Materials Database"}, "ground_state": {"method": "r²SCAN", "program": "our DFT code", "energy_above_hull_meV_per_atom": 6, "magnetic_order": "none"}, "run_times": {"this_property": ["Our DFT code, r²SCAN single point with Bader charges (9 atoms, 576 k-points): 63 s on 4 vCPUs (AMD EPYC)."]}}